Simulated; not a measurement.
{"formula": "Sc3Zn8Al", "space_group": "R3m", "property": "plasma frequency and Fermi velocity", "method": {"name": "r²SCAN", "program": "The DFT code and BoltzTraP2 26.3.1", "known_error": "In our tests on 28 metals, its plasma frequencies missed the measured ones by 13% in the median and were mostly too high, most of all in the magnets Fe and FeSn, at 1.7 and 2.6 times the measured."}, "notes": ["BoltzTraP2 interpolated the bands from 2128 irreducible k-points. The sums over the Fermi surface are at 300 K, without spin–orbit coupling. The plasma frequency is Drude's, unscreened. All electrons are taken to have one mean free path λ, which isn't calculated. Correlations that make electrons heavier are left out.", "These are the figures of the magnetic order that is given, and can change much with that order."], "caution": "The crystal's structure or ground state is in some doubt; see the notes after the results.", "values": {"plasma_frequency_eV": 3.61, "rms_fermi_velocity_1e5_m_per_s": 3.91, "resistivity_times_mean_free_path_1e-16_ohm_m2": 16.1, "lowest_plasma_frequency_eV": 2.71, "highest_plasma_frequency_eV": 3.99, "resistivity_times_mean_free_path_along_best_axis_1e-16_ohm_m2": 13.4, "resistivity_times_mean_free_path_along_worst_axis_1e-16_ohm_m2": 27.0, "spin_polarisation_of_current_percent": -2}, "structure": {"cell": {"a": 5.175, "c": 25.111}, "sites": [["Sc", "3a", 0, 0, 0], ["Sc", "3a", 0, 0, 0.1258], ["Sc", "3a", 0, 0, 0.5051], ["Zn", "3a", 0, 0, 0.3151], ["Zn", "3a", 0, 0, 0.8136], ["Zn", "9b", 0.1655, 0.8345, 0.3975], ["Zn", "9b", 0.1662, 0.8338, 0.8973], ["Al", "3a", 0, 0, 0.6292]], "relaxed_in": "r²SCAN", "starting_structure": "a calculated one from the Alexandria database"}, "ground_state": {"method": "r²SCAN", "program": "dft", "energy_above_hull_meV_per_atom": 83, "magnetic_order": "ferromagnetic", "kind_of_order_is_decided_in_this_method": false}, "notes_on_the_results": {"notes": ["The plasma frequency is 3.99 eV in the ab plane and 2.71 along c, with a root mean square of 3.61.", "The resistivity times λ is 13.4 × 10⁻¹⁶ Ω m² in the ab plane and 27.0 along c, with a harmonic mean of 16.1.", "The mean plasma frequency is 2.53 eV for the majority spin and 2.58 eV for the minority spin, which add in squares. In these sums the two spins have 0.32 and 0.21 states per eV and atom, with root-mean-square velocities of 3.51 and 4.46 × 10⁵ m/s. With one relaxation time, the current's spin polarisation is 2%, in favour of the minority spin.", "The remaining notes are on the crystal's structure and ground state.", "The magnetic order is undecided, since a rougher run with opposed spins, which are slight within the atomic spheres, ended near or below parallel spins and wasn't followed up. DFT often gives a metal weak moments that the real one lacks, so this one's may not be real."]}, "run_times": {"this_property": ["r²SCAN single point with band energies, 10 runs (12 atoms, 500 k-points, spin-polarised): from 22 s (bands at 48 k-points) to 94 s (bands at 1,064 k-points) on 16 vCPUs, summing to 11 min.", "BoltzTraP2, band interpolation and Boltzmann transport, 5 runs (12 atoms): from 5 s (15 bands, 48 irreducible k-points) to 38 s (16 bands, 2,128 irreducible k-points) on 4 vCPUs (AMD EPYC), summing to 73 s.", "Together these used 2.9 vCPU-hours."]}}